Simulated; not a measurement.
{"material": "amorphous Ga₄₆In₃₅Sn₁₉ oxide", "nominal_atomic_percent": {"Ga": 17.73, "In": 13.49, "O": 61.46, "Sn": 7.32}, "how_its_cells_were_made": "The learned potential PET-MAD-S 1.6 cooled 6 melts of about 98 atoms (starting temperature 2900 to 3900 K) at 65 to 86 K/ps, with its pressure corrected to DFT's, to 45% of their starting temperature, and then to 300 K in a few ps. VASP, in r²SCAN+rVV10 without spin, then relaxed each glass's atoms and volume at 0 K. Springs kept the hot anions from pairing. So fast a quench leaves more disorder than a real glass has, and the composition may really crystallise or unmix.", "cell": "Number 4 of 6. One cell's values scatter about the glass's.", "atoms_in_the_cell": {"Ga": 17, "In": 13, "O": 59, "Sn": 7}, "structure": {"method": "A learned potential's quench, last relaxed in r²SCAN+rVV10 by our DFT code.", "cubic_cell_side_angstrom": 10.62, "positions_angstrom": {"Ga": [[5.84, 5.21, 5.93], [8.98, 8.98, 6.94], [6.83, 0.11, 0.9], [5.35, 3.6, 8.74], [0.29, 2.35, 6.58], [10.52, 4.08, 1.04], [0.24, 4.9, 4.24], [3.93, 8.85, 10.25], [4.2, 6.37, 8.15], [5.1, 3.27, 3.32], [4.98, 5.4, 0.54], [4.49, 1.31, 10.47], [2.12, 10.47, 6.52], [4.63, 0.33, 4.58], [9.82, 8.46, 3.7], [3.02, 0.46, 2.21], [8.59, 6.13, 5.99]], "In": [[6.86, 8.5, 9.06], [8.95, 5.26, 8.89], [0.06, 1.59, 3.83], [2.69, 4.27, 6.2], [9.28, 7.37, 0.67], [8.76, 1.44, 8.94], [5.61, 8.39, 2.33], [7.48, 2.77, 6.11], [0.82, 9.55, 9.4], [7.63, 3.18, 0.8], [1.89, 2.17, 9.42], [10.2, 0.53, 1.15], [5.18, 0.63, 7.64]], "O": [[1.65, 3.09, 7.53], [8.97, 5.2, 1.38], [4.38, 1.54, 3.17], [9.88, 7.71, 5.44], [2.83, 1.18, 0.5], [7.47, 4.83, 6.91], [4.94, 6.78, 6.48], [10.24, 9.19, 0.43], [6.87, 6.46, 4.73], [5.2, 9.06, 4.37], [6.79, 8.97, 0.5], [8.31, 10.07, 8.3], [2.29, 6.15, 7.85], [8.54, 7.57, 2.68], [8.7, 1.96, 4.56], [10.05, 5.68, 7.15], [3.79, 6.94, 3.58], [5.94, 1.74, 0.78], [9.08, 5.17, 4.4], [10.59, 8.57, 7.78], [3.95, 9.4, 1.45], [9.5, 10.28, 3.27], [4.6, 4.46, 7.24], [0.69, 3.26, 4.98], [2.94, 10.21, 3.91], [6.88, 3.81, 2.61], [7.76, 7.52, 7.08], [4.3, 4.14, 1.82], [2.32, 8.11, 9.77], [6.07, 6.42, 1.78], [1.52, 5.87, 5.22], [3.88, 5.13, 9.59], [0.13, 1.02, 9.73], [0.86, 7.96, 3.09], [1.21, 0.73, 2.41], [3.5, 4.13, 4.29], [5.96, 3.66, 4.97], [6.27, 0.93, 5.4], [1.39, 3.97, 10.53], [0.6, 0.67, 5.82], [6.58, 2.21, 8.06], [3.12, 6.36, 1.05], [9.07, 3.47, 9.9], [2.13, 8.61, 6.0], [5.73, 9.29, 7.38], [9.87, 2.58, 1.94], [3.72, 0.72, 6.16], [4.92, 10.34, 9.62], [2.19, 0.1, 8.33], [0.97, 4.87, 2.56], [8.05, 6.91, 9.71], [6.26, 4.36, 10.15], [4.07, 2.27, 8.95], [8.3, 1.03, 0.35], [0.04, 6.22, 10.11], [7.97, 9.35, 5.36], [6.63, 10.36, 2.68], [9.25, 2.48, 7.24], [4.98, 7.49, 9.46]], "Sn": [[6.25, 8.22, 5.82], [7.76, 0.29, 4.17], [2.52, 8.32, 4.04], [2.94, 5.31, 2.75], [0.85, 7.11, 6.72], [2.0, 5.95, 10.03], [7.68, 5.66, 2.92]]}}, "density": {"method": "The volume that VASP's r²SCAN+rVV10 gave after the learned potential's quench.", "known_error": "It was 4% from the measured density (root mean square) in 45 oxide glasses and dense films.", "g_per_cm3": 6.17}, "thermal_conductivity": {"method": "Calculated by the harmonic theory of Allen and Feldman, in r²SCAN+rVV10 without spin, by our plane-wave PAW DFT code. That relaxed the cell's atoms again at its volume, to 0.003 eV/Å, and found its force constants by perturbation theory, at 500 eV and Γ. They were interpolated to 4×4×4 wavevectors, with the long-ranged forces of the Born charges. A mode's diffusivity sums its couplings to the others by the heat flux, and we gave that sum's delta function a Gaussian's standard deviation of 1.1 meV, which is four spacings of the lower half of the modes. The modes have Bose–Einstein statistics, and the structure is frozen at every temperature. Anharmonicity, the long free paths of sound waves, any electrons' heat and a film's interfaces are left out.", "known_error": "It usually reads low, and it failed its check on films. For about 55 bulk oxide glasses at room temperature, it gave a median 0.8 of the measured value, and 0.65 to 1.1 for eight in ten. About a quarter of those were measured as diffusivities, which we multiplied by our own heat capacities. For 19 oxide and nitride films the median was 0.8 too, but that range was 0.5 to 1.6, and it predicted the changes between one laboratory's films no better than assuming none. In–Zn and In–Ga–Zn oxides read 0.45 to 0.75, and no oxide of Hf or Zr could be checked. Other temperatures are nearly unchecked, and the cold values can be much lower still, as Si₃N₄'s was at 100 K.", "at_300_k_w_per_m_k": 0.794, "along_x_y_and_z_at_300_k_w_per_m_k": [0.806, 0.722, 0.853], "by_temperature_w_per_m_k": {"100 K": 0.45, "150 K": 0.589, "200 K": 0.682, "250 K": 0.748, "300 K": 0.794, "400 K": 0.85, "500 K": 0.882, "600 K": 0.9}}, "dielectric_response": {"method": "Perturbation theory in r²SCAN+rVV10 by our DFT code, on a shifted 2×2×2 mesh, with the ions' part from the harmonic modes at Γ. One soft mode can dominate that part in a cell.", "known_error": "These weren't themselves checked against measurements. In 356 oxide cells both constants were a median 2% above those of a method in VASP, whose static constant erred by about 25% against measured oxides. That one was 1.6 to 1.8 times too high for five of nine films with much La or Zr, and only 0.4 to 0.6 of the four highest measured constants, those of Nb₂O₅, SrTa₂O₆, LaLuO₃ and a bismuth borate.", "electronic_dielectric_constant": 4.06, "static_dielectric_constant": 16.1, "mean_born_charges_e": {"Ga": 2.99, "In": 3.35, "O": -2.06, "Sn": 3.92}}, "run_times": ["r²SCAN+rVV10 relaxation, perturbation theory with a field and Allen–Feldman sums in our DFT code (96 atoms): 756 s on 16 vCPUs (Intel Xeon)."]}